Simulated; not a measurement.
{"guest": "Pt", "face": "tetragonal MoSi₂(110)", "about": "Pt in place of Mo, from the face inwards. That bears on whether it gathers at the face of a growing film of MoSi2, or is buried in it. The face was cut from the crystal with a = 3.22, c = 7.87 Å, with Mo and Si outermost.", "method": "Plane-wave PAW DFT in VASP 6.6.1, with its usual datasets at 450 eV. rev-vdW-DF2 made the structures, from the proposals of the learned potential PET-MAD. RPBE, BEEF-vdW and r²SCAN+rVV10 are single points on those, with all lengths scaled to each one's own lattice. The face is an ideal one, in a small cell with no other defect, and energies are electronic unless they say otherwise. The slab is Mo18Si36, 11.4 Å thick with its lowest 18 atoms held, in a cell of 0.54 nm² by 24.9 Å. Its k-mesh is 3×3 for structures and 5×5 for energies, which are extrapolated from a Gaussian smearing of 0.2 eV, and have a dipole correction. The slab's runs have no spin, and each state was tested for a magnet from one start in rev-vdW-DF2. Against rev-vdW-DF2's, lengths are +0.5% in RPBE, +0.0% in BEEF-vdW, -0.5% in r²SCAN+rVV10. The guest is counted from solid Pt, and the atom that it replaces from solid Mo, which needn't be in equilibrium with this compound.", "search": "One Mo atom was replaced in each of 3 of its planes. At each site, PET-MAD relaxed 32 starts up to 1.5 Å off the site, and DFT the lowest one or two that stayed within 2.4 Å of it and left the other atoms on theirs. Any structure in which whole planes of the film had slid was set aside, even if lower, since these values are for the unfaulted film. The guest may be lower between the atoms, on top of the face, or where a neighbour has filled the site, none of which is sought here, and nor is any barrier.", "known_errors": ["Our check against measurements, mostly quoted ones, had only lone atoms in pure metals, with no halogen and only two on a lattice site. It added the interstitials' zero-point energies. For the deepest H's energy against the enthalpy of solution in the bulk, in 14 cases (H), rev-vdW-DF2 was off by a mean 0.11 eV (24% of their mean size), and by 21% in the changes between them, which met our mark. The first figure is 42% in RPBE, 52% in BEEF-vdW and 23% in r²SCAN+rVV10. For the face's state against the deepest, beside the enthalpy of segregation, in 15 cases (C, S, Si and H), rev-vdW-DF2 was off by a mean 0.29 eV (23% of their mean size), and by 56% in the changes between them, which missed our mark. The first figure is 25% in RPBE, 25% in BEEF-vdW and 30% in r²SCAN+rVV10. Those on a lattice site were off by 0.70 eV (50%) and 0.75 eV (79%), against measurements that we had marked beforehand as weak.", "In random samples, the differences between a case's states and tops moved by a mean 0.01 eV (1% of their mean size) and at most 0.10 eV, in 174 cases, with two more k-points each way in rev-vdW-DF2. Lone atoms' formation energies then moved by a mean 0.01 eV (1% of their mean size) and at most 0.14 eV, in 171 cases. The Bader charges' grid wasn't tested.", "Our DFT code, a second code with its own datasets, differed on the energies between states and tops by a mean 0.02 eV (1% of their mean size) and at most 0.14 eV, in 122 cases, and in r²SCAN+rVV10 by a mean 0.02 eV (1% of their mean size) and at most 0.15 eV, in 122 cases. It didn't repeat the formation energies.", "On lattice sites, a larger slab moved those differences in rev-vdW-DF2 by a mean 0.11 eV (13% of their mean size) and at most 0.53 eV, in 18 cases, and the formation energies by a mean 0.09 eV (5% of their mean size) and at most 0.59 eV, in 20 cases.", "Between the atoms, a larger slab moved those differences in rev-vdW-DF2 by a mean 0.08 eV (4% of their mean size) and at most 0.37 eV, in 9 cases, and the formation energies by a mean 0.05 eV (4% of their mean size) and at most 0.20 eV, in 9 cases.", "With three times the starts, on the same potential, 1 of 119 states and 1 of 15 tops were new or over 0.05 eV lower."], "sites": [{"site_under_the_outermost_atoms_Å": 0.1, "the_guest_lies": "in the site", "formation_energy_eV": {"rev-vdW-DF2": -1.31, "RPBE": -1.22, "BEEF-vdW": -1.13, "r²SCAN+rVV10": -1.34, "range": "0.21 eV, 17% of their mean size", "signs": "agree"}, "energy_over_that_at_4.6_Å_eV": {"rev-vdW-DF2": -3.11, "RPBE": -3.07, "BEEF-vdW": -3.12, "r²SCAN+rVV10": -3.46, "range": "0.39 eV, 12% of their mean size", "signs": "agree"}, "in_rev-vdW-DF2": {"move_off_the_site_Å": 0.19, "height_over_the_clean_face's_outermost_atoms_Å": -0.29, "nearest_neighbours_Å": {"Si": [2.46, 2.46, 2.63, 2.63, 2.63, 2.63, 2.7, 2.7]}, "bader_charge_e": -1.36, "largest_move_of_a_film_atom_Å": 0.11, "it_and_its_neighbours_Å": "Pt 0.00 0.00 -0.29; Si -0.67 1.16 -2.36; Si 0.67 -1.15 -2.36; Si -1.33 -2.24 0.05; Si 1.33 2.24 0.05; Si -2.61 -0.03 0.05; Si 2.61 0.03 0.05; Si 1.34 -2.32 0.11; Si -1.34 2.32 0.11"}}, {"site_under_the_outermost_atoms_Å": 2.3, "the_guest_lies": "in the site", "formation_energy_eV": {"rev-vdW-DF2": 1.33, "RPBE": 1.43, "BEEF-vdW": 1.56, "r²SCAN+rVV10": 1.64, "range": "0.31 eV, 21% of their mean size", "signs": "agree"}, "energy_over_that_at_4.6_Å_eV": {"rev-vdW-DF2": -0.48, "RPBE": -0.43, "BEEF-vdW": -0.43, "r²SCAN+rVV10": -0.47, "range": "0.05 eV, 11% of their mean size", "signs": "agree"}, "in_rev-vdW-DF2": {"move_off_the_site_Å": 0.06, "height_over_the_clean_face's_outermost_atoms_Å": -2.37, "nearest_neighbours_Å": {"Si": [2.6, 2.6, 2.66, 2.66, 2.67, 2.67, 2.67, 2.67, 2.92, 2.92], "Mo": [3.14, 3.14, 3.15, 3.15]}, "bader_charge_e": -1.11, "largest_move_of_a_film_atom_Å": 0.25, "it_and_its_neighbours_Å": "Pt 0.00 0.00 -2.37; Si -0.66 1.14 -4.61; Si 0.66 -1.14 -4.61; Si -1.33 2.30 -2.21; Si 1.33 -2.30 -2.21; Si -2.66 -0.02 -2.24; Si 1.35 2.29 -2.24; Si -1.35 -2.29 -2.24; Si 2.66 0.02 -2.24; Si -0.66 1.14 0.24; Si 0.66 -1.14 0.24; Mo 1.92 1.11 -0.15; Mo -1.92 -1.11 -0.15; Mo 1.96 1.13 -4.55; Mo -1.96 -1.13 -4.55"}}, {"site_under_the_outermost_atoms_Å": 4.6, "the_guest_lies": "in the site", "formation_energy_eV": {"rev-vdW-DF2": 1.8, "RPBE": 1.85, "BEEF-vdW": 1.99, "r²SCAN+rVV10": 2.12, "range": "0.32 eV, 16% of their mean size", "signs": "agree"}, "in_rev-vdW-DF2": {"move_off_the_site_Å": 0.03, "height_over_the_clean_face's_outermost_atoms_Å": -4.53, "nearest_neighbours_Å": {"Si": [2.66, 2.66, 2.66, 2.66, 2.67, 2.67, 2.68, 2.68, 2.74, 2.74], "Mo": [3.17, 3.17, 3.22, 3.22]}, "bader_charge_e": -1.1, "largest_move_of_a_film_atom_Å": 0.13, "it_and_its_neighbours_Å": "Pt 0.00 0.00 -4.53; Si -2.66 -0.02 -4.52; Si -1.35 -2.29 -4.52; Si 1.35 2.29 -4.52; Si 2.66 0.02 -4.52; Si -1.33 2.31 -4.52; Si 1.33 -2.31 -4.52; Si -0.66 1.14 -6.87; Si 0.65 -1.14 -6.87; Si -0.67 1.16 -2.14; Si 0.67 -1.16 -2.14; Mo -1.96 -1.13 -2.31; Mo 1.96 1.13 -2.31; Mo 1.96 1.13 -6.82; Mo -1.97 -1.13 -6.82"}}], "run_times": ["rev-vdW-DF2 single points on a crystal at several volumes in VASP, 3 runs (1 to 3 atoms): 353 to 444 s each on 16 vCPUs (AMD EPYC, Intel Xeon).", "RPBE single points on a crystal at several volumes in VASP, 3 runs (1 to 3 atoms): 21 to 72 s each on 16 vCPUs (AMD EPYC).", "BEEF-vdW single points on a crystal at several volumes in VASP, 3 runs (1 to 3 atoms): 420 to 467 s each on 16 vCPUs (AMD EPYC).", "r²SCAN+rVV10 single points on a crystal at several volumes in VASP, 3 runs (1 to 3 atoms): 94 to 568 s each on 16 vCPUs (AMD EPYC).", "a search with the learned potential PET-MAD, 4 runs (54 atoms): 50 to 54 s each on 16 vCPUs (AMD EPYC, Intel Xeon).", "rev-vdW-DF2 relaxation of a slab in VASP, with the learned potential PET-MAD choosing the steps, 5 runs (54 atoms): 353 to 521 s each on 16 vCPUs (AMD EPYC, Intel Xeon).", "rev-vdW-DF2 single point on a slab in VASP, with Bader's charges by critic2, 4 runs (54 atoms): 416 to 618 s each on 16 vCPUs (AMD EPYC, Intel Xeon).", "RPBE, BEEF-vdW and r²SCAN+rVV10 single points on a slab in VASP, 4 runs (54 atoms): 1,080 to 3,067 s each on 16 vCPUs (AMD EPYC, Intel Xeon).", "rev-vdW-DF2 test for spin in VASP, 4 runs (54 atoms): 1,070 to 5,185 s each on 16 vCPUs (AMD EPYC, Intel Xeon)."]}